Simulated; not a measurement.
{"formula": "LaRhPdSn2", "space_group": "P4/nmm", "property": "relaxed structure and formation energy", "method": {"name": "r²SCAN", "program": "dft", "known_error": "On alloys and other crystals with few anions or none in our tests, it missed measured formation enthalpies by 0.05 eV per atom and volumes by 1.5% on average. Its competing phases and elements may have used any of our builds. Put on one zero, their energies agreed within 0.13 meV per atom in nine of ten, but about one magnetic run in fifty ended in another state."}, "notes": ["A learned potential took the relaxation's first steps, and DFT finished it. No distortion of lower symmetry was looked for, except any that an order of spins or orbitals brings, so the crystal may be unstable against one.", "The values with spin–orbit coupling rest on a further run, with no atom moved. All the others leave it out.", "The hull is built from a list of measured and predicted phases of these elements, in the same method. Most of those were relaxed by a learned potential and then loosely by DFT, which in a few left the potential's cell as it was.", "In our tests the cohesive energies of 22 transition metals missed by 0.4 eV per atom on average, and a compound carries its elements' errors in proportion.", "The states at the Fermi level are averaged over about 0.1 eV.", "A label such as Sn1 counts that element's sites, in the structure's order.", "The formation energy is relative to double hcp La, fcc Rh, fcc Pd (ferromagnetic in r²SCAN, unlike the real metal; the moments lower that metal by about 10 meV per Pd atom) and grey Sn.", "r²SCAN puts grey tin, the reference for Sn, about 0.1 eV per atom too far below white tin, the metal (against the real difference in Mehl et al., arXiv:2010.07168). So a metal's formation energy can be about 0.1 eV too high for each Sn atom, as our fit to measured intermetallics also finds, with a wide scatter. That changes its energy above the hull only where elemental Sn is a competing phase."], "caution": "Some of these results are doubtful; see the notes after them.", "values": {"formation_energy_eV_per_atom": -0.837, "energy_above_hull_meV_per_atom": 9, "cohesive_energy_eV_per_atom": 4.84, "band_gap_eV": 0.0, "states_at_fermi_level_per_eV_per_atom": 0.49, "unenhanced_sommerfeld_coefficient_mJ_per_K2_per_mol_of_atoms": 1.15, "density_g_per_cm3": 8.75, "volume_Å3_per_atom": 22.22, "magnetic_order": "none", "formation_energy_with_spin_orbit_eV_per_atom": -0.835, "band_gap_with_spin_orbit_eV": 0.0, "states_at_fermi_level_with_spin_orbit_per_eV_per_atom": 0.49, "dimensions_of_bonding": 3, "is_polar": false, "nearest_neighbours_Å": {"Pd–Sn": 2.63, "Rh–Sn": 2.63, "La–Sn": 3.44}, "neighbours": {"La": "8 Sn (4 at 3.44 and 4 at 3.60 Å), 4 Pd at 3.44 Å and 4 Rh at 3.50 Å [1 more Sn at 4.05 Å]", "Rh": "4 Sn at 2.63 Å, 4 Rh at 3.18 Å and 4 La at 3.50 Å", "Pd": "5 Sn (1 at 2.63 and 4 at 2.70 Å) and 4 La at 3.44 Å", "Sn1": "4 Pd at 2.70 Å, 4 Sn at 3.18 Å and 4 La at 3.60 Å [distorted cuboctahedron]", "Sn2": "1 Pd at 2.63 Å, 4 Rh at 2.63 Å and 4 La at 3.44 Å [1 more La at 4.05 Å]"}, "lowest_mixture_of_other_formulas": [{"formula": "LaPd2Sn2", "space_group": "P4/nmm", "share_of_atoms": 0.5, "formation_energy_eV_per_atom": -0.861, "structure_is_by_analogy": true}, {"formula": "LaRh2Sn2", "space_group": "P4/nmm", "share_of_atoms": 0.5, "formation_energy_eV_per_atom": -0.813, "structure_is_from": "OQMD"}], "energy_above_that_mixture_meV_per_atom": 1}, "structure": {"origin_choice": 2, "cell": {"a": 4.497, "c": 10.988}, "sites": [["La", "2c", 0.25, 0.25, 0.2439], ["Rh", "2a", 0.75, 0.25, 0], ["Pd", "2c", 0.25, 0.25, 0.6363], ["Sn", "2b", 0.75, 0.25, 0.5], ["Sn", "2c", 0.25, 0.25, 0.8755]], "relaxed_in": "r²SCAN", "before_relaxation": {"source": "a calculated one from the Open Quantum Materials Database", "space_group": "P4/nmm", "origin_choice": 2, "cell": {"a": 4.527, "c": 11.011}, "sites": [["La", "2c", 0.25, 0.25, 0.242], ["Rh", "2a", 0.75, 0.25, 0], ["Pd", "2c", 0.25, 0.25, 0.6365], ["Sn", "2b", 0.75, 0.25, 0.5], ["Sn", "2c", 0.25, 0.25, 0.8749]]}}, "notes_on_the_results": {"notes": ["The crystal lies 9 meV per atom above another structure of this formula, one from OQMD in space group P2_1/m. That structure has a formation energy of −0.846 eV per atom and 22.4 Å³ per atom, and is listed with 10 atoms in its primitive cell. On its own mesh of k-points, that structure's gap is zero in r²SCAN.", "No lower state came from starting with parallel or opposed spins. The first, coarse run had moments, which died in the relaxation."]}, "run_times": {"relaxation_and_ground_state": ["The learned potential PET-MAD, first guess at the structure, which DFT may not use (10 atoms): 11 s on 4 vCPUs (AMD EPYC).", "r²SCAN single point, 8 runs: from 12 s (10 atoms, 144 k-points, light settings) to 33 s (20 atoms, 72 k-points, spin-polarised, light settings) on 4 vCPUs (AMD EPYC), summing to 2.8 min.", "r²SCAN single point, 2 runs (20 atoms, 72 k-points, spin-polarised, light settings): 17 to 18 s each on 16 vCPUs (AMD EPYC).", "r²SCAN relaxation, 2 runs (10 atoms, 192 k-points, spin-polarised, 7 steps): 27 to 28 s each on 16 vCPUs (AMD EPYC).", "r²SCAN single point with band energies (10 atoms, 196 k-points, bands at 121 k-points): 14 s on 16 vCPUs (AMD EPYC).", "r²SCAN single point with density of states (10 atoms, 147 k-points, 1,176-point k-mesh for the density of states): 8 s on 16 vCPUs (AMD EPYC).", "r²SCAN+SOC single point with density of states (10 atoms, 147 k-points, 1,176-point k-mesh for the density of states): 25 s on 16 vCPUs (AMD EPYC).", "Together these used 48 vCPU-minutes."]}}